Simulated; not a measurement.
{"formula": "RbPrHgTe3", "space_group": "Cmcm", "property": "refractive index and optical absorption", "method": {"name": "r²SCAN+rVV10 by independent particles, moved to HSE06's gap, without excitons, local fields, phonons or spin–orbit coupling", "program": "our DFT code", "known_error": "We have no test with 4f electrons held in the core, and in our tests on 54 other crystals with direct gaps over 1.2 eV, it missed the refractive index measured below the gap by 3% on average."}, "notes": ["If p, d or f levels of Hg and Te form a band edge, spin–orbit coupling mixes them, which can shrink the spread between polarisations. The 4f electrons of Pr are held in the core, so every transition from or to them is missing, and the real crystal can absorb light below these onsets.", "The onsets share the error of HSE06's gap. In our tests on six semiconductors with 4f electrons in the core, HSE06's gap was narrower than the measured one, mostly an edge of absorption, by 0.35 eV on average and by up to 0.6.", "The remaining notes are on the crystal's structure and ground state.", "Pr is calculated as trivalent, with its 4f electrons held in the core, so their moment and levels are left out. Its PAW file is pslibrary's, regenerated with an added f projector that was set by agreement with VASP.", "The gap in r²SCAN+rVV10 is typically 20 to 30% too narrow, by our tests.", "With spin–orbit coupling a gap in r²SCAN+rVV10 is usually too narrow, so it needn't be nearer the real one than the gap without.", "The ground state's values with spin–orbit coupling are our DFT code's without it, plus the changes that VASP finds in r²SCAN, since our DFT code can't add it with our PAW files that hold 4f electrons in the core."], "caution": "Some of these results are doubtful; see the notes after them.", "values": {"refractive_index_at_long_wavelengths": 2.73, "electronic_permittivity": 7.45, "refractive_index_at_589_nm": 3.25, "refractive_index_at_589_nm_by_polarisation": {"along a": 3.38, "along b": 2.99, "along c": 3.35}, "birefringence_at_long_wavelengths": 0.189, "birefringence_at_589_nm": 0.395, "abbe_number": null, "onset_of_direct_absorption_at_1_per_μm_eV": 1.82, "onset_above_band_gap_eV": 0.2, "onset_of_direct_absorption_at_10_per_μm_eV": 2.42, "direct_absorption_at_589_nm_per_μm": 3.7, "efficiency_of_an_ideal_solar_cell_0.5_μm_thick_by_direct_absorption_percent": 24.8}, "structure": {"cell": {"a": 4.572, "b": 15.942, "c": 11.988}, "sites": [["Rb", "4c", 0, 0.2476, 0.25], ["Pr", "4a", 0, 0, 0], ["Hg", "4c", 0, 0.5405, 0.25], ["Te", "4c", 0, 0.9264, 0.25], ["Te", "8f", 0, 0.3642, 0.5534]], "relaxed_in": "r²SCAN+rVV10", "starting_structure": "a calculated one from the Alexandria database"}, "ground_state": {"method": "r²SCAN+rVV10", "program": "our DFT code", "energy_above_hull_meV_per_atom": 0, "magnetic_order_without_4f_moments": "none"}, "notes_on_the_results": {"notes": ["Every transition is moved up by 0.42 eV, which makes the least direct gap 1.62 eV, as in HSE06. That is also its band gap.", "The transition across r²SCAN+rVV10's least direct gap, at Γ, is allowed: its Kane energy 2|p|²/m is 1.02 eV, as a mean over polarisations (3.1 along a, 0.00 along b and 0.00 along c).", "Some polarisation reaches 1 per μm at 1.66 eV, and at 1.84 eV all of them do, a spread of 0.18 eV. By axis, it is first reached at 1.66 eV along a, 1.84 eV along b and 1.83 eV along c.", "Up to 9 eV, the mean ε₂, smoothed by 0.1 eV, has peaks of 13 at 3.5 eV and 8.7 at 5.0 eV.", "Light of 589 nm lies above the direct gap, so the index there is the real part of a complex one, which we haven't tested and which can change fast with the wavelength. The mean index rises by 0.1743 from 656 to 486 nm, for an Abbe number of 12.9, which doesn't count, since the crystal absorbs at or near those wavelengths.", "Sunlight (AM1.5G) offers 24.7 mA/cm² above the band gap of 1.62 eV, of which a film 500 nm thick on a mirror, with no reflection at its front, absorbs 20.4. With only the radiative loss of a perfect absorber with that gap, a film's efficiency would be 24.8%.", "Spin–orbit coupling, which is left out, narrows the least direct gap by an estimated 0.22 eV, and may move the onsets by as much. The absorption at 589 nm could then be much stronger.", "The remaining notes are on the crystal's structure and ground state.", "The ground state's band edges weren't searched for again with spin–orbit coupling, so its gap with that may be too wide."]}, "run_times": {"this_property": ["Our DFT code, HSE06 single point (12 atoms, 48 k-points): 1.9 min on 32 vCPUs (Intel Xeon).", "Our DFT code, r²SCAN+rVV10 single point with independent-particle optics (12 atoms, 48 k-points, 24-point k-mesh for the optics, 172 bands, k·p interpolation between the k-points): 2.9 min on 4 vCPUs (Intel Xeon).", "Our DFT code, r²SCAN+rVV10 single point with independent-particle optics (12 atoms, 48 k-points, 1 k-point for the optics, 31 empty bands): 61 s on 4 vCPUs (Intel Xeon).", "Together these used 76 vCPU-minutes."]}}